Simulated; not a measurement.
{"formula": "Bi2O3", "space_group": "P6_3mc", "property": "Seebeck coefficient against doping and temperature", "of": {"carriers": "electrons"}, "method": {"name": "Boltzmann equation at a constant relaxation time, on r²SCAN's bands with spin–orbit coupling", "program": "The DFT code and BoltzTraP2 26.3.1", "known_error": "In our only tests with gaps over 1 eV in r²SCAN, on three oxides and TiCoSb, whose gaps reach 2.2 eV, it fell short of all 14 measured coefficients, typically by a third."}, "notes": ["BoltzTraP2 interpolated the bands from 52 k-points that symmetry leaves distinct, and misses further points near the edges by about 2 meV.", "Each mass is that of one parabolic band with as many electrons and the same conductivity or Seebeck coefficient.", "The values without an axis are for grains of all orientations side by side.", "While one sign of carrier conducts, the coefficient depends on how the relaxation time changes with energy, and not on its length. The second set of values has scattering in proportion to the density of states, which in doped crystals missed measurements by more, nearly always falling short, and sometimes had the wrong sign.", "Doping only moves the Fermi level in the static crystal's bands, which is crude at 10²¹ per cm³. Phonon drag and polarons are left out, and whether the crystal can be so doped or so heated isn't calculated.", "The remaining notes are on the crystal's structure and ground state.", "A real form can lie above another if it is made at high pressure or temperature. DFT can also misrank two forms, as r²SCAN puts rutile above anatase, and hcp Co above bcc.", "The gap in r²SCAN is typically 20 to 30% too narrow, by our tests.", "With spin–orbit coupling a gap in r²SCAN is usually too narrow, so it needn't be nearer the real one than the gap without."], "caution": "Some of these results are doubtful; see the notes after them.", "structure": {"cell": {"a": 7.692, "c": 5.952}, "sites": [["Bi", "2b", "1/3", "2/3", 0], ["Bi", "6c", 0.1748, 0.8252, 0.504], ["O", "6c", 0.1267, 0.8733, 0.1125], ["O", "6c", 0.4608, 0.5392, 0.7832]], "relaxed_in": "r²SCAN", "starting_structure": "a calculated one from the Materials Project"}, "values": {"net_doping_per_cm3": [1e+18, 1e+19, 1e+20, 1e+21], "seebeck_coefficient_microvolt_per_K": {"300 K": [-422, -229, -106, -36], "600 K": [-551, -357, -190, -72], "900 K": [-632, -436, -251, -103]}, "seebeck_coefficient_with_scattering_by_density_of_states_microvolt_per_K": {"300 K": [-372, -176, -7, -4], "600 K": [-451, -254, -79, -10], "900 K": [-518, -322, -138, -24]}, "seebeck_coefficient_by_axis_microvolt_per_K": {"a": {"300 K": [-431, -238, -115, -35], "600 K": [-562, -367, -197, -73], "900 K": [-639, -442, -256, -106]}, "c": {"300 K": [-400, -207, -77, -38], "600 K": [-518, -324, -166, -69], "900 K": [-606, -410, -231, -94]}}, "conductivity_over_relaxation_time_1e18_per_ohm_m_s": {"300 K": [0.05, 0.51, 4.5, 30], "600 K": [0.044, 0.44, 4.0, 28], "900 K": [0.037, 0.37, 3.4, 25]}, "conductivity_over_relaxation_time_by_axis_1e18_per_ohm_m_s": {"a": {"300 K": [0.052, 0.54, 5.3, 37], "600 K": [0.051, 0.5, 4.8, 34], "900 K": [0.044, 0.43, 4.2, 31]}, "c": {"300 K": [0.046, 0.45, 2.9, 17], "600 K": [0.032, 0.31, 2.5, 15], "900 K": [0.023, 0.23, 2.0, 13]}}, "undoped_seebeck_coefficient_microvolt_per_K": {"900 K": -593}, "undoped_seebeck_coefficient_with_scattering_by_density_of_states_microvolt_per_K": {"900 K": -946}, "undoped_seebeck_coefficient_by_axis_microvolt_per_K": {"a": {"900 K": -910}, "c": {"900 K": 68}}, "undoped_conductivity_over_relaxation_time_1e18_per_ohm_m_s": {"900 K": 0.00012}, "undoped_conductivity_over_relaxation_time_by_axis_1e18_per_ohm_m_s": {"a": {"900 K": 0.00012}, "c": {"900 K": 0.00012}}, "undoped_carriers_of_each_sign_per_cm3": {"900 K": 2500000000000000.0}, "fermi_level_above_the_conduction_band_bottom_eV": {"300 K": [-0.06, 0.0, 0.11, 0.33], "600 K": [-0.19, -0.07, 0.08, 0.31], "900 K": [-0.36, -0.18, 0.02, 0.28]}, "conductivity_mass_in_electron_masses": {"300 K": [0.56, 0.55, 0.62, 0.93], "600 K": [0.63, 0.64, 0.7, 1.0], "900 K": [0.77, 0.77, 0.82, 1.1]}, "seebeck_mass_in_electron_masses": {"300 K": [0.57, 0.57, 0.84, 1.2], "600 K": [0.78, 0.8, 0.95, 1.2], "900 K": [0.98, 0.99, 1.1, 1.2]}, "highest_power_factor_over_relaxation_time_1e10_W_per_m_K2_s": {"300 K": 6.5, "600 K": 18, "900 K": 30}, "doping_at_that_power_factor_per_cm3": {"300 K": 2e+20, "600 K": 3e+20, "900 K": 5e+20}, "seebeck_coefficient_at_that_power_factor_microvolt_per_K": {"300 K": -82, "600 K": -123, "900 K": -145}, "with_a_coefficient_of_at_least_100_microvolt_per_K": {"highest_power_factor_over_relaxation_time_1e10_W_per_m_K2_s": {"300 K": 5.7}, "doping_at_that_power_factor_per_cm3": {"300 K": 1e+20}, "seebeck_coefficient_at_that_power_factor_microvolt_per_K": {"300 K": -100}}, "gap_of_these_bands_eV": 1.82}, "ground_state": {"method": "r²SCAN", "program": "dft", "energy_above_hull_meV_per_atom": 52, "magnetic_order": "none"}, "notes_on_the_results": {"notes": ["The bands have a gap of 1.82 eV, against a gap of 1.97 eV without spin–orbit coupling.", "Within 0.3 eV of their bottom, the conduction bands have minima at Γ (one valley) and at Γ (one valley, 0.12 eV higher).", "The undoped values hang on the gap, and the coefficient above all on the assumption that electrons and holes have the same relaxation time. At 900 K they hold only for a perfect crystal, since a real one's defects can outnumber so few carriers. At 900 K the coefficient can be tens of μV/K off, since the sums count no state over 18 kT from the Fermi level. At 300 and 600 K the gap is too wide for the sums to give them.", "The highest power factor is sought among the dopings of 10¹⁷ to 10²¹ per cm³ that give the coefficient the carriers' own sign, and leave the Fermi level within 0.5 eV of the gap. At 300 K its coefficient is under 100 μV/K in size, so the carriers' own conduction of heat would leave a poor thermoelectric.", "The remaining notes are on the crystal's structure and ground state.", "The crystal lies 52 meV per atom above another structure of this formula, a measured one (COD 1526458) in space group P2_1/c."]}, "run_times": {"this_property": ["r²SCAN+SOC single point with band energies, 3 runs (20 atoms, 36 k-points): from 16 s (bands at 6 k-points) to 51 s (bands at 62 k-points) on 16 vCPUs (AMD EPYC), summing to 90 s.", "BoltzTraP2, band interpolation and Boltzmann transport (20 atoms, 24 bands, 52 irreducible k-points): 7 s on 4 vCPUs (AMD EPYC).", "BoltzTraP2, band interpolation and search for valleys (20 atoms, 24 bands, 52 irreducible k-points): 2 s on 4 vCPUs (AMD EPYC).", "Together these used 25 vCPU-minutes."]}}